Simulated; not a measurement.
{"formula": "Hf2NiSn", "space_group": "P2_1/m", "property": "electric field gradients and quadrupole couplings", "method": {"name": "r²SCAN", "program": "our DFT code", "known_error": "In our tests on 74 crystals, 83 quadrupole couplings of various elements lay typically 10% from the measured ones, and within 25% four times in five, though small ones can be far off."}, "notes": ["The gradients are for atoms at rest. Vzz is the tensor's principal value of largest size. A coupling is the size of eQVzz/h, for the isotope's tabulated quadrupole moment Q (Stone, IAEA, INDC(NDS)-0833, 2021). A site's number counts its element's sites in the structure's order.", "Spin–orbit coupling is left out, which can move the gradients at and beside Hf and Sn. In our tests it moved some heavy elements' by next to nothing, and Bi's in Bi₂Se₃ by over half.", "The gradient at Ni is less sure than the known error says. In our repeats of gradients over 0.3 × 10²¹ V/m² that passed our other checks, our DFT code's and VASP's sizes differed by over a quarter at 17 of 48 sites of Ni and 12 of 44 of Ir, against 4% of all others."], "caution": "Some of these results are doubtful; see the notes after them.", "structure": {"cell": {"a": 5.64, "b": 3.702, "c": 7.809, "beta": 107.5}, "sites": [["Hf", "2e", 0.1665, 0.25, 0.4023], ["Hf", "2e", 0.7525, 0.25, 0.947], ["Ni", "2e", 0.1201, 0.25, 0.8], ["Sn", "2e", 0.6164, 0.25, 0.2929]], "relaxed_in": "r²SCAN", "starting_structure": "a guess, made by putting other elements into a known structure and scaling its cell"}, "values": {"sites": {"Hf1": {"Vzz_1e21_V_per_m2": 7.6, "asymmetry": 0.4, "Vzz_axis": "towards a neighbouring Sn", "isotope": "177Hf", "quadrupole_coupling_size_MHz": 620, "highest_NQR_line_MHz": 131}, "Hf2": {"Vzz_1e21_V_per_m2": -9.54, "asymmetry": 0.87, "Vzz_axis": "at 62° to its shortest bond (to Ni)", "isotope": "177Hf", "quadrupole_coupling_size_MHz": 777, "highest_NQR_line_MHz": 153}, "Ni": {"Vzz_1e21_V_per_m2": -3.0, "asymmetry": 0.02, "isotope": "61Ni", "quadrupole_coupling_size_MHz": 11.7, "highest_NQR_line_MHz": 5.87}, "Sn": {"Vzz_1e21_V_per_m2": 7.98, "asymmetry": 0.43}}}, "ground_state": {"method": "r²SCAN", "program": "our DFT code", "energy_above_hull_meV_per_atom": 140, "magnetic_order": "none"}, "notes_on_the_results": {"notes": ["At Ni and Sn, a coarser mesh of k-points may change the gradient by up to a quarter, or by 0.04 × 10²¹ V/m² where it is small.", "Where the asymmetry is near 1, Vzz's sign and axis say little."]}, "run_times": {"this_property": ["Our DFT code, r²SCAN single point with electric field gradients, 2 runs (8 atoms): 43 s (1,260 k-points) and 1.8 min (2,560 k-points) on 16 vCPUs (Intel Xeon)."]}}